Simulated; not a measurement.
{"formula": "CuP2Se", "space_group": "Pbca", "property": "point defect", "of": {"defect": "As on Se's site"}, "method": {"name": "HSE06 supercell at one k-point, with the atoms held where r²SCAN+rVV10 left them after a search in PBEsol, and corrected for its size", "program": "VASP 6.6.1, with our DFT code for the band gap and the permittivities, and pydefect 0.10.1 for the correction"}, "notes": ["Charges from +1 to −1 were calculated, in a supercell of 128 atoms whose images lie 12.9 Å apart. There, at one mean-value k-point, away from Γ, VASP relaxed nine defect structures with PBEsol, and then, with r²SCAN+rVV10, the best at each charge that the defect held. A relaxation stops, often at its first step in the second functional, once it is predicted to gain under 4 meV more in the first or 8 meV in the second, and that gain is counted. One that runs out of steps may have up to 50 meV left. The size correction (after Kumagai and Oba) uses a static permittivity of 10.3 to 14.8 by axis.", "Only the nearest neighbours are listed, so longer bonds may be left out.", "The remaining notes are on the crystal's structure and ground state.", "r²SCAN+rVV10 puts Cu's and Ag's filled d levels too high, so such a compound's gap is typically 0.6 to 1.1 eV too narrow, and can close."], "structure": {"cell": {"a": 5.596, "b": 6.492, "c": 16.638}, "sites": [["Cu", "8c", 0.1613, 0.0742, 0.1205], ["P", "8c", 0.1975, 0.7161, 0.4072], ["P", "8c", 0.1959, 0.52, 0.996], ["Se", "8c", 0.0095, 0.7447, 0.6807]], "relaxed_in": "r²SCAN+rVV10", "starting_structure": "a calculated one from the Materials Cloud three-dimensional crystals database, as copied in the data set Massive Atomic Diversity"}, "values": {"host_band_gap_eV": 1.46, "stable_charges": [0, -1], "transition_levels": [{"charges": "0/-1", "above_valence_band_eV": 0.67, "below_conduction_band_eV": 0.79}]}, "ground_state": {"method": "r²SCAN+rVV10", "program": "our DFT code", "energy_above_hull_meV_per_atom": 0, "magnetic_order": "none"}, "notes_on_the_results": {"notes": ["VASP then ran HSE06 on two of the defect's structures and on the perfect cell, with the atoms held. Those are the states that were stable in r²SCAN or might become so, and the hybrid hasn't tested any other charge. The valence-band top is the perfect cell's highest level, moved by r²SCAN's step from its k-point to the true top, and the gap of 1.5 eV is HSE06's by our DFT code.", "As the Fermi level rises through the gap, the defect's charge goes from 0 to −1. (0/−1) lies 0.67 eV above the valence-band top and 0.79 eV below the conduction-band bottom. No positive state was found to be stable in the gap.", "Counting from the valence-band top, the study from r²SCAN+rVV10's energies, in the same gap, has (0/−1) at 0.71 eV.", "At a charge of −1, it has 1 P at 2.29 Å and 2 Cu at 2.40 Å, where Se had 1 P at 2.29 Å and 2 Cu at 2.40 to 2.45 Å. At a charge of 0, with one unpaired electron and 42% of the atoms' spin on one As, it has 1 P at 2.31 Å and 2 Cu at 2.36 to 2.42 Å, where Se had 1 P at 2.29 Å and 2 Cu at 2.40 to 2.45 Å."], "on_the_method": {"known_error": "Only two deep acceptors' levels were checked, which were 0.06 and 0.13 eV deeper than measured."}}, "run_times": {"this_property": ["Our DFT code, r²SCAN single point (32 atoms, 18 k-points): 38 s on 4 vCPUs (Intel Xeon).", "Our DFT code, r²SCAN single point (32 atoms, 72 k-points): 14 s on 16 vCPUs (AMD EPYC).", "Our DFT code, r²SCAN single point with band energies, 3 runs (32 atoms, 40 k-points): from 19 s (bands at 23 k-points) to 37 s (bands at 79 k-points) on 16 vCPUs (AMD EPYC), summing to 80 s.", "Our DFT code, HSE06 single point with band energies (32 atoms, 30 k-points, bands at 4 k-points): 69 min on 32 vCPUs (AMD EPYC).", "Our DFT code, r²SCAN single point with band energies (32 atoms, 36 k-points, bands at 4 k-points): 17 s on 16 vCPUs (AMD EPYC).", "Our DFT code, r²SCAN DFPT Γ-point phonons, permittivity and Born charges with their ground state (32 atoms, 40 k-points, further k-points of its own for the field's response): 4.0 min on 16 vCPUs (AMD EPYC).", "pydefect, finite-size charge corrections, 9 runs: 2 to 3 s each on 4 vCPUs, summing to 24 s.", "Its runs, timed or not, include those on the perfect crystal, and the semilocal search for the defect's structures."]}}